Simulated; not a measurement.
{"formula": "SrNb6O16", "space_group": "Amm2", "property": "vacancy", "of": {"defect": "O vacancy", "site": ["O", "4d", 0, 0.1861, 0.5863], "charge": 0}, "method": {"name": "r²SCAN supercell, relaxed in a fixed cell", "program": "dft", "known_error": "In 25 pure metals the vacancy's energy was 0.3 eV from the measured one on average and up to 1.1 eV off, and O's in twelve oxides 0.8 eV and up to 1.9; no alloy or metallic compound was checked, and of magnetic compounds only two oxides, whose O vacancies were 0.3 and 0.9 eV too high."}, "notes": ["It is in a supercell of 92 atoms that repeats every 10.4 Å.", "In the compound the chemical potential of O is at most its element's, and wherever it is lower, the vacancy costs less by as much.", "This functional tends to spread electrons that may really be localised, with a distortion and a deep level, and no starting structure was made to localise one.", "Only the neutral defect was calculated, though in a crystal with a gap a charged one may cost less.", "An element's sites are numbered in the order in which the structure lists them.", "The remaining notes are on the crystal's structure and ground state.", "The gap in r²SCAN is typically 20 to 30% too narrow, by our tests."], "caution": "Some of these results are doubtful; see the notes after them.", "structure": {"cell": {"a": 3.862, "b": 10.36, "c": 14.839}, "sites": [["Sr", "2a", 0, 0, -0.0004], ["Nb", "2b", 0.5, 0, 0.1915], ["Nb", "2b", 0.5, 0, 0.4052], ["Nb", "4e", 0.5, 0.1817, 0.8369], ["Nb", "4e", 0.5, 0.1869, 0.5837], ["O", "2a", 0, 0, 0.1748], ["O", "2a", 0, 0, 0.396], ["O", "2b", 0.5, 0, 0.5417], ["O", "2b", 0.5, 0, 0.8864], ["O", "4d", 0, 0.1716, 0.8601], ["O", "4d", 0, 0.1861, 0.5863], ["O", "4e", 0.5, 0.1242, 0.288], ["O", "4e", 0.5, 0.1277, 0.0845], ["O", "4e", 0.5, 0.1483, 0.7145], ["O", "4e", 0.5, 0.1926, 0.4452]], "relaxed_in": "r²SCAN", "starting_structure": "a calculated one from the Materials Project"}, "values": {"formation_energy_with_its_atom_put_in_its_element_eV": 3.6, "the_same_with_no_atom_moved_eV": 6.02, "element_as": "O₂ molecules", "change_of_net_moment_muB": 0.0}, "ground_state": {"method": "r²SCAN", "program": "dft", "energy_above_hull_meV_per_atom": 19, "magnetic_order": "none"}, "notes_on_the_results": {"notes": ["Another defect let the crystal relax to a form that is 4 meV per atom lower, so the crystal is unstable at 0 K, and these numbers are for the undistorted form.", "Of the sites that DFT relaxed, the cheapest is O6.", "Relaxing moves the nearest atoms: 2 Nb by 0.16 Å outwards on average. The distances that shorten by 0.4 Å or more, to under 3.6 Å, are 1 O–O from 3.86 to 3.29 Å and 1 O–O from 3.86 to 3.41 Å.", "The crystal's gap in r²SCAN is 2.19 eV, and the vacancy leaves 2.0 electrons in the conduction band or near it. Electrons or holes crowd the band of so small a cell, and an estimate of that, 0.39 eV, has been taken off the energy. Even so, the vacancy's energy can lie 0.5 eV from a lone one's.", "A learned potential (PET-OMat) finds the crystal itself ready to distort, which may be its own error, so DFT started from the undistorted crystal. Other minima weren't looked for, and one may be lower. Also relaxed: O7, 0.80 eV higher (its largest move is O's 1.26 Å, its shortest new contact is Nb–O at 2.09 Å and its highest filled level lies about 1.3 eV above the valence band); O5, 0.87 eV higher (its largest move is O's 0.30 Å, its shortest new contact is O–Sr at 3.09 Å and its highest filled level lies about 2.3 eV above the valence band); O2, 0.87 eV higher (its largest move is Nb's 0.18 Å and its highest filled level lies about 2.4 eV above the valence band); O1, 0.90 eV higher; O8, 0.99 eV higher; O9, 1.15 eV higher; O4, 1.27 eV higher; O10, 1.29 eV higher; O3, 1.70 eV higher."]}, "run_times": {"this_property": ["The learned potential PET-OMat, relaxations of a supercell with a vacancy (91 atoms, 10 defect positions): 3.2 min on 16 vCPUs (AMD EPYC).", "r²SCAN relaxation in a fixed cell, 14 runs (4 k-points): from 32 s (91 atoms, 7 steps) to 3.3 min (91 atoms, spin-polarised, 7 steps) on 16 vCPUs, summing to 14 min.", "r²SCAN single point, 22 runs (91 atoms): from 20 s (4 k-points) to 2.0 min (4 k-points, spin-polarised) on 16 vCPUs, summing to 16 min.", "r²SCAN single point, 2 runs (23 atoms): 9 s (16 k-points) and 27 s (108 k-points) on 4 vCPUs (AMD EPYC).", "Together these used 8.8 vCPU-hours.", "Its runs, timed or not, include those on the perfect crystal, but not any shared ones behind its element's energy."]}}